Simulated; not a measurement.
{"formula": "ZrZn2", "space_group": "P6_3/mmc", "property": "electric field gradients and quadrupole couplings", "method": {"name": "r²SCAN", "program": "dft", "known_error": "In our tests on 74 crystals, 83 quadrupole couplings of various elements lay typically 10% from the measured ones, and within 25% four times in five, though small ones can be far off."}, "notes": ["The gradients are for atoms at rest. Vzz is the tensor's principal value of largest size. A coupling is the size of eQVzz/h, for the isotope's tabulated quadrupole moment Q (Stone, IAEA, INDC(NDS)-0833, 2021)."], "caution": "Some of these results are doubtful; see the notes after them.", "values": {"sites": {"Zr": {"Vzz_1e21_V_per_m2": -11.1, "asymmetry": 0.0, "isotope": "91Zr", "quadrupole_coupling_size_MHz": 47.4, "highest_NQR_line_MHz": 14.2}, "Zn": {"Vzz_1e21_V_per_m2": 4.01, "asymmetry": 0.0, "Vzz_axis": "along c", "isotope": "67Zn", "quadrupole_coupling_size_MHz": 11.8, "highest_NQR_line_MHz": 3.55}}}, "structure": {"cell": {"a": 4.244, "c": 6.565}, "sites": [["Zr", "2b", 0, 0, 0.25], ["Zn", "4f", "1/3", "2/3", 0.0286]], "relaxed_in": "r²SCAN", "starting_structure": "a calculated one from the Alexandria database"}, "ground_state": {"method": "r²SCAN", "program": "dft", "energy_above_hull_meV_per_atom": 15, "magnetic_order": "none"}, "notes_on_the_results": {"notes": ["At Zr, a coarser mesh of k-points may change the gradient by up to a quarter, or by 0.04 × 10²¹ V/m² where it is small.", "The remaining notes are on the crystal's structure and ground state.", "The crystal lies 15 meV per atom above another structure of this formula, a measured one (COD 1540924) in space group Fd-3m."]}, "run_times": {"this_property": ["r²SCAN single point with electric field gradients, 2 runs (6 atoms): 16 s (2,250 k-points) and 26 s (4,693 k-points) on 4 vCPUs (AMD EPYC)."]}}